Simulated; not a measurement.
{"formula": "Li4Eu3Bi4", "space_group": "Immm", "property": "magnetic ground state among collinear orders", "method": {"name": "r²SCAN+rVV10", "program": "dft", "known_error": "On compounds whose moments are Eu's in our tests, it told rightly whether a magnet has a net moment or is an antiferromagnet in 40 of 65, gave a net moment to 25 of the 51 antiferromagnets, and gave moments to all 6 that have no magnetic order. Its competing phases and elements may have used any of our builds. Put on one zero, their energies agreed within 0.13 meV per atom in nine of ten, but about one magnetic run in fifty ended in another state."}, "notes": ["The moments are spins alone, and a site's is that within a sphere whose radius is about 0.4 of its atom's shortest bond.", "A label such as Eu1 counts that element's sites, in the structure's order.", "The values with spin–orbit coupling rest on a further run, with no atom moved and the spins started along c. All the others leave it out.", "The polarisation is averaged over about 0.1 eV.", "Eu's filled 4f levels lie too high, and can add states of one spin at the Fermi level, so the polarisation may be far too large.", "r²SCAN puts Eu's filled 4f levels too high, which narrows the gap of a compound of divalent Eu or closes it, and its volume can be 5% too small."], "caution": "Some of these results are doubtful; see the notes after them.", "values": {"magnetic_order": "ferromagnetic", "kind_of_order_is_decided_in_this_method": false, "net_moment_μB_per_formula_unit": 20.67, "magnetisation_T": 0.85, "site_moments_μB": {"Eu1": 6.82, "Eu2": 6.89, "Bi1": -0.04, "Bi2": -0.06}, "spin_polarisation_at_fermi_level_percent": 79, "with_spin_orbit": {"sizes_of_spin_moments_μB": {"Eu": 6.85}, "net_spin_moment_μB_per_formula_unit": 20.77}, "without_it_on_the_same_k_points": {"sizes_of_spin_moments_μB": {"Eu": 6.87}, "net_spin_moment_μB_per_formula_unit": 20.72}, "list_of_orders": [{"order": "parallel spins", "energy_meV_per_magnetic_atom": 0}, {"order": "spins opposed in none of the Eu2–Eu2 pairs at 3.98 Å, none of the Eu1–Eu2 pairs at 4.29 Å, none of the Eu1–Eu1 pairs at 4.77 Å, all of the Eu2–Eu2 pairs at 5.93 Å and all of the Eu1–Eu2 pairs at 6.33 Å", "energy_meV_per_magnetic_atom": 1.7}, {"order": "spins opposed in none of the Eu2–Eu2 pairs at 3.98 Å, none of the Eu1–Eu2 pairs at 4.29 Å, all of the Eu1–Eu1 pairs at 4.77 Å, half of the Eu2–Eu2 pairs at 5.93 Å and half of the Eu1–Eu2 pairs at 6.33 Å", "energy_meV_per_magnetic_atom": 1.9}, {"order": "spins opposed in all of the Eu2–Eu2 pairs at 3.98 Å, half of the Eu1–Eu2 pairs at 4.29 Å, none of the Eu1–Eu1 pairs at 4.77 Å, none of the Eu2–Eu2 pairs at 5.93 Å and half of the Eu1–Eu2 pairs at 6.33 Å", "energy_meV_per_magnetic_atom": 3.6}]}, "structure": {"cell": {"a": 4.773, "b": 7.599, "c": 15.707}, "sites": [["Li", "8l", 0, 0.3089, 0.3246], ["Eu", "2a", 0, 0, 0], ["Eu", "4j", 0.5, 0, 0.3733], ["Bi", "4h", 0, 0.2066, 0.5], ["Bi", "4i", 0, 0, 0.2154]], "relaxed_in": "r²SCAN+rVV10", "starting_structure": "a calculated one from the Open Quantum Materials Database"}, "ground_state": {"method": "r²SCAN+rVV10", "program": "dft", "energy_above_hull_meV_per_atom": 0}, "notes_on_the_results": {"notes": ["By their coarse meshes of k-points, the list's energies can be several meV off.", "The magnetic order is undecided, since the lowest states are too close to rank with confidence. One of them has opposed spins and no net moment, and the values are for another.", "This is the lowest state found from 12 collinear starts. The list's distances and energies, per Eu, are from rougher runs with fewer k-points, on the structure relaxed from parallel spins. With the full k-points, and relaxed only where that promised a gain, the best other state lies 2.0 meV per Eu higher. The list leaves out further states, from +6.8 up.", "Spin–orbit coupling takes the ground state's density of states at the Fermi level from 0.34 to 0.50 per eV per atom.", "r²SCAN+rVV10 can choose the wrong magnetic order in a metal."]}}